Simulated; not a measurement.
{"formula": "TlB3O5", "space_group": "P2_12_12_1", "property": "orbital make-up of the electronic states", "method": {"name": "r²SCAN, with Löwdin's projections of the states", "program": "our DFT code", "known_error": "In our tests on 61 crystals, our DFT code and VASP agreed within 0.05 eV on a centre and 1 point on a share nine times in ten, but another choice of orbitals often changes a share by 10 to 60% of itself, and typically moves a centre by 0.1 eV, or by 0.3 for an early metal's d and 0.7 for a metal's p."}, "notes": ["Our DFT code projects the states on free atoms' orbitals, made orthogonal by Löwdin's method, and our own script averages over energy, so counts and shares are approximate.", "A shell's centre is the mean energy of the middle 80% of its filled states, over all its element's atoms, and its marks are the means around their 10% and 90% points. Its count includes its share of the bonds, so a formally empty shell has one too.", "What a shell has below the lowest energy that is counted, as in the 2s bands of N, O and F, is left out, so its count can be short.", "Energies are from the valence-band top, and states are counted down to −12 eV, or −17 for Tl 6s. A shell may have gaps between its marks, so its centre is a mean and needn't be a level. Weight in a distant band can pull a mark far out, and the centre too.", "The shares of the highest filled and the lowest empty state are means over any states that are degenerate with them. Those within 0.3 eV can differ, since a flatter band nearby can outweigh that state.", "The rest of the states lies in shells that aren't named, such as most elements' outer s, or in no orbital, as between the atoms.", "These states are calculated without spin–orbit coupling, which would split Tl 6p.", "The remaining notes are on the crystal's structure and ground state.", "The gap in r²SCAN is typically 20 to 30% too narrow, by our tests.", "With spin–orbit coupling a gap in r²SCAN is usually too narrow, so it needn't be nearer the real one than the gap without."], "structure": {"cell": {"a": 5.221, "b": 8.268, "c": 10.252}, "sites": [["Tl", "4a", 0.0317, 0.23, 0.3693], ["B", "4a", 0.0398, 0.9328, 0.6916], ["B", "4a", 0.1014, 0.1485, 0.8541], ["B", "4a", 0.195, 0.6163, 0.4581], ["O", "4a", 0.0513, 0.5519, 0.5545], ["O", "4a", 0.0642, 0.7712, 0.7104], ["O", "4a", 0.1472, 0.493, 0.891], ["O", "4a", 0.1834, 0.7733, 0.4195], ["O", "4a", 0.2026, 0.0361, 0.7554]], "relaxed_in": "r²SCAN", "starting_structure": "a measured one from the Crystallography Open Database"}, "values": {"filled_shells": {"Tl 6s": {"electrons_per_atom": 1.9, "centre_eV": -2.44, "lower_mark_eV": -4.9, "upper_mark_eV": -0.4}, "Tl 6p": {"electrons_per_atom": 0.5, "centre_eV": -2.51, "lower_mark_eV": -5.3, "upper_mark_eV": -0.8}, "B 2p": {"electrons_per_atom": 1.1, "centre_eV": -5.4, "lower_mark_eV": -7.8, "upper_mark_eV": -2.5}, "O 2p": {"electrons_per_atom": 4.9, "centre_eV": -3.39, "lower_mark_eV": -7.7, "upper_mark_eV": -0.9}}, "shares_within_0.3_eV_of_the_valence_band_top_percent": {"O 2p": 64, "Tl 6s": 33, "Tl 6p": 1, "B 2p": 1, "the rest": 1}, "shares_within_0.3_eV_of_the_conduction_band_bottom_percent": {"Tl 6p": 82, "O 2p": 7, "Tl 6s": 2, "B 2p": 2, "the rest": 8}, "shares_of_the_highest_filled_state_percent": {"O 2p": 64, "Tl 6s": 34, "Tl 6p": 1, "the rest": 1}, "shares_of_the_lowest_empty_state_percent": {"Tl 6p": 82, "O 2p": 6, "B 2p": 2, "Tl 6s": 1, "the rest": 8}}, "ground_state": {"method": "r²SCAN", "program": "our DFT code", "energy_above_hull_meV_per_atom": 0, "magnetic_order": "none"}, "run_times": {"this_property": ["Our DFT code, r²SCAN single point with density of states (36 atoms, 45 k-points, 462-point k-mesh for the density of states): 93 s on 16 vCPUs (AMD EPYC)."]}}